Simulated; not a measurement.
{"formula": "Cs3NdDy2Te6", "space_group": "C2/m", "property": "effective masses", "method": {"name": "r²SCAN+rVV10 without spin–orbit coupling or phonons, as the bare bands' conductivity masses, averaged over each edge's carriers at 300 K", "program": "Our DFT code and BoltzTraP2 26.3.1", "known_error": "We have no test with 4f electrons in the core, and in our tests against HSE06 with spin–orbit coupling, r²SCAN's mean masses were 8% off for the electrons of 12 semiconductors and 13% off for the holes of nine, which were mostly too light."}, "notes": ["A carrier's mass is the harmonic mean over directions.", "The distance to the next band is the least at one k-point, among the states within 0.1 eV of the edge.", "Spin–orbit coupling on its heavy atoms can change the masses markedly.", "Real 4f levels, which are left out, can lie within the gap, and then take the place of a band edge.", "Coordinates of k are in the reciprocal axes of the conventional cell.", "The remaining notes are on the crystal's structure and ground state.", "Nd and Dy are calculated as trivalent, with their 4f electrons held in the core, so those moments and levels are left out. Their PAW files are pslibrary's, regenerated with an added f projector that was set by agreement with VASP.", "The gap in r²SCAN+rVV10 is typically 20 to 30% too narrow, by our tests.", "With spin–orbit coupling a gap in r²SCAN+rVV10 is usually too narrow, so it needn't be nearer the real one than the gap without.", "The ground state's values with spin–orbit coupling are our DFT code's without it, plus the changes that VASP finds in r²SCAN, since our DFT code can't add it with our PAW files that hold 4f electrons in the core."], "caution": "The crystal's structure or ground state is in some doubt; see the notes after the results.", "values": {"electron_mass_mₑ": 0.46, "electron_masses_by_direction_mₑ": {"along b": 0.41, "along a": 0.41, "normal to the ab plane": 0.61}, "electron_density_of_states_mass_mₑ": 1.2, "effective_density_of_conduction_states_at_300_K_per_cm3": 3.3e+19, "conduction_bottom_at": "zone-boundary point k = (0, 1, 0)", "distance_to_the_next_conduction_band_eV": 0.27, "hole_mass_mₑ": 0.54, "hole_masses_by_direction_mₑ": {"along a": 0.38, "along b": 0.38, "normal to the ab plane": 2.6}, "hole_density_of_states_mass_mₑ": 1.1, "effective_density_of_valence_states_at_300_K_per_cm3": 2.8e+19, "valence_top_at": "Γ", "distance_to_the_next_valence_band_eV": 0.0}, "structure": {"cell": {"a": 7.854, "b": 13.604, "c": 9.243, "beta": 106.46}, "sites": [["Cs", "2a", 0, 0, 0], ["Cs", "4g", 0, 0.3363, 0], ["Nd", "2d", 0, 0.5, 0.5], ["Dy", "4h", 0, 0.167, 0.5], ["Te", "4i", 0.2228, 0, 0.6922], ["Te", "8j", 0.2352, 0.3294, 0.6936]], "relaxed_in": "r²SCAN+rVV10", "starting_structure": "a calculated one from the Alexandria database"}, "ground_state": {"method": "r²SCAN+rVV10", "program": "our DFT code", "energy_above_hull_meV_per_atom": 3, "magnetic_order_without_4f_moments": "none"}, "notes_on_the_results": {"notes": ["Two bands meet at the valence top, to within 5 meV.", "The remaining notes are on the crystal's structure and ground state.", "The ground state's band edges weren't searched for again with spin–orbit coupling, so its gap with that may be too wide."]}, "run_times": {"this_property": ["Our DFT code, r²SCAN+rVV10 single point with band energies, 6 runs (12 atoms, 3×3×3 k-mesh): from 23 s (bands at 38 k-points) to 58 s (bands at 320 k-points) on 16 vCPUs (Intel Xeon), summing to 3.7 min.", "BoltzTraP2, band interpolation and Boltzmann transport (12 atoms, 6 bands, 783 irreducible k-points): 27 s on 4 vCPUs (AMD EPYC).", "Together these used 61 vCPU-minutes."]}}